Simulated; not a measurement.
{"material": "amorphous SiO₂/largely crystalline HfO₂ with an oxide layer of 75% Ca and 25% Li", "family": "dipole layers between amorphous silica and largely crystalline hafnia", "design": {"dopant": "Ca", "codopant": "Li", "share": 25}, "added_cations_1e14_per_cm2": {"Ca": 5.44, "Li": 1.81}, "method": "Learned potentials made this structure. NEP89 quenched the two films, and PET-MAD relaxed them, and then, with every mass set to 25 u, melted the middle of the stack at 5000 K, held it at 3200 K for 4.5 ps, cooled it to 1400 K in 9 ps and then to 100 K, and relaxed it. r²SCAN at 500 eV (PAW, Γ point, dipole correction) then relaxed it for up to 12 steps, towards 0.12 eV/Å. Atoms tagged 0 stayed where the potentials put them, and those tagged 2 moved as one body. The undoped stacks' and crystalline oxides' values were calculated beforehand in the DFT code, with the same PAW files. A threshold shift is the vacuum step of a blank, which is the same stack with a layer of HfO₂, less this stack's.", "check_against_measurements": "This method missed its check: for six elements, differences between mean shifts were 0.32 V off, where 0.25 was allowed and predicting no change gives 0.44. That supports a large change's direction, and not its size. The other quantities are unchecked. No measured shift was compared for Ca. No measured shift was compared for Li.", "limits": "There is no silicon channel, gate metal or fixed charge, and the layer was put at the interface by hand. The potentials have no explicit long-range electrostatics. PET-MAD's energies favour large dipoles more than r²SCAN's do, so it probably exaggerates differences between layers. The slab's free faces can set its gap. The melt's height is fixed by an assumed volume for each oxide, which the added thickness mostly repeats.", "note": "This is one small glass. Its step scatters from glass to glass by 0.6 to 1.2 V, depending on the layer, so only the mean of many is a prediction. A state's shares are as the DFT code divides it among the atoms, and another division would give other shares.", "zero_of_the_shifts": "The blank only adds HfO₂ to HfO₂, which should shift nothing, yet its vacuum step lies 0.26 ± 0.05 V from that of the stack with no layer, for an unknown cause. So the zero of these shifts is unsure by about that much, and those from the blank were mostly more negative than the measured ones.", "threshold_shift_of_all_cells_V": {"mean": -0.834, "standard_error": 0.082, "cells": 124, "mean_from_the_stack_with_no_layer": -0.563}, "r2SCAN": {"vacuum_step_hafnia_less_silica_eV": -0.147, "slab_gap_eV": 4.218, "highest_filled_state_shares": {"Si": 0.0, "O": 0.95, "Hf": 0.05, "Ca": 0.0, "Li": 0.0}, "lowest_empty_state_shares": {"Si": 0.18, "O": 0.65, "Hf": 0.11, "Ca": 0.04, "Li": 0.02}, "threshold_shift_V": -1.326, "largest_force_left_eV_per_angstrom": 0.118, "dopants": {"Ca": {"effective_coordination_number": 4.77, "oxygen_bond_angstrom": 2.326, "share_of_its_oxygens_on_Si": 0.32, "share_of_its_oxygens_on_Hf": 0.76}, "Li": {"effective_coordination_number": 3.38, "oxygen_bond_angstrom": 2.038, "share_of_its_oxygens_on_Si": 0.86, "share_of_its_oxygens_on_Hf": 0.57}}, "Si_O_Si_bridges": 42, "oxygens_on_one_Si": 12, "O_O_bonds": 0}, "structure_from_the_learned_potentials": {"cell_angstrom": [10.5, 10.5, 28.0], "elements": "Si Si O O O O O Si O O Si O O O Si O O O Si O O Si Si O O O O Si O O O O Si O Si O Si O Si O O O O O Si O Si Si Si O O Si Si O O O O O O Si O O O O O Si O Si Si O Si O O O O Hf O Hf Hf Hf O O O O O O Hf Hf Hf O O O Hf Hf Hf O O O O O Hf O O O O Hf Hf O O Hf O Hf O O O Hf Hf O O O Hf Hf O O Hf O Hf Hf O Hf O Hf O O O O O O O O O O O O Ca Ca O Ca O Li O O Ca O O Ca Ca Li O", "tags": "000111010100000011001001000110110001111011011111100000000101101100010110222122122112112112122112112122221111222212121212121111222122111111112222111111111111111", "positions_angstrom": [[7.484, 8.54, 6.123], [7.099, 0.85, 6.112], [1.597, 6.34, 5.781], [8.909, 2.322, 15.739], [7.256, 8.793, 11.729], [10.084, 8.224, 10.787], [4.735, 9.194, 8.79], [5.848, 8.392, 12.471], [6.748, 2.186, 5.245], [0.242, 1.678, 11.32], [2.865, 2.581, 6.248], [6.34, 3.605, 7.356], [8.898, 7.745, 6.17], [1.711, 3.65, 5.811], [1.023, 4.974, 6.422], [5.766, 0.5, 7.011], [4.124, 5.96, 14.283], [8.77, 6.726, 12.399], [5.43, 6.338, 5.887], [4.28, 2.982, 5.608], [6.196, 8.653, 14.054], [6.027, 9.98, 8.262], [9.657, 0.68, 7.942], [5.444, 2.565, 10.177], [5.428, 6.012, 7.502], [2.886, 7.628, 7.738], [1.308, 4.886, 8.024], [5.078, 4.158, 10.424], [2.56, 8.774, 10.147], [9.919, 5.189, 6.23], [6.523, 0.303, 9.55], [5.553, 6.848, 12.203], [6.574, 5.019, 8.139], [10.076, 2.051, 8.736], [5.82, 3.424, 5.815], [1.708, 3.1, 9.872], [6.552, 1.429, 10.733], [1.802, 3.675, 12.369], [5.251, 5.552, 13.188], [6.456, 7.503, 5.457], [4.431, 9.114, 12.013], [9.731, 4.061, 10.614], [7.07, 8.876, 7.671], [4.848, 4.458, 11.982], [8.469, 7.775, 11.257], [6.338, 4.919, 9.726], [2.731, 8.693, 11.774], [1.188, 3.662, 13.915], [1.709, 2.442, 11.333], [3.097, 2.569, 7.847], [2.08, 8.963, 5.652], [1.762, 10.338, 6.482], [2.645, 7.499, 6.133], [8.332, 1.097, 7.132], [2.472, 10.2, 7.926], [7.482, 9.965, 5.311], [10.321, 6.966, 8.181], [2.2, 9.977, 12.639], [4.007, 6.961, 5.444], [9.619, 8.172, 9.192], [4.063, 1.997, 14.37], [2.395, 1.121, 5.727], [9.532, 9.748, 8.765], [3.766, 4.528, 9.478], [0.201, 0.15, 6.811], [9.241, 6.435, 7.06], [7.943, 5.784, 7.751], [9.614, 2.524, 10.327], [3.154, 8.936, 8.66], [2.12, 7.397, 12.441], [2.458, 3.897, 8.743], [5.884, 4.93, 5.159], [5.584, 4.051, 20.825], [5.586, 7.552, 20.818], [8.111, 0.558, 21.019], [5.324, 9.169, 15.811], [8.108, 7.556, 21.016], [4.327, 0.551, 22.402], [5.908, 0.43, 18.531], [9.577, 4.054, 22.414], [2.857, 7.548, 21.009], [8.107, 1.931, 10.747], [4.787, 4.136, 16.396], [0.336, 0.564, 20.82], [2.35, 4.075, 14.952], [1.633, 5.841, 19.242], [4.328, 4.049, 22.407], [8.306, 6.087, 17.574], [3.398, 2.657, 16.105], [5.617, 2.303, 22.782], [9.676, 7.509, 18.138], [0.333, 4.052, 20.831], [9.577, 7.554, 22.403], [5.505, 4.035, 18.319], [1.101, 7.473, 18.294], [3.178, 2.297, 22.836], [9.697, 4.191, 18.081], [0.106, 9.907, 14.881], [0.369, 9.306, 22.765], [6.361, 0.176, 16.64], [1.745, 9.302, 21.298], [0.335, 7.55, 20.82], [2.861, 0.554, 21.011], [3.178, 9.299, 22.823], [6.849, 5.894, 19.165], [0.09, 1.064, 15.831], [4.035, 0.632, 13.022], [7.017, 2.202, 19.045], [8.427, 5.809, 22.835], [9.58, 0.555, 22.405], [5.588, 0.562, 20.823], [1.741, 2.302, 21.31], [3.858, 9.858, 14.759], [5.617, 9.302, 22.769], [5.881, 0.953, 12.124], [6.993, 5.804, 21.307], [1.078, 3.995, 18.707], [8.109, 4.055, 21.028], [2.414, 4.183, 17.322], [3.179, 5.804, 22.833], [5.525, 7.493, 18.511], [6.996, 9.306, 21.306], [4.546, 9.449, 18.306], [6.939, 7.534, 17.043], [8.52, 2.644, 17.645], [1.668, 2.268, 19.282], [4.326, 7.549, 22.397], [1.741, 5.799, 21.31], [8.43, 9.305, 22.834], [3.486, 5.752, 16.209], [0.368, 5.806, 22.781], [6.993, 2.305, 21.312], [4.513, 2.076, 18.01], [0.732, 2.106, 14.169], [7.078, 9.39, 19.21], [4.46, 7.55, 16.568], [1.833, 7.061, 16.493], [4.423, 5.788, 18.313], [9.715, 0.987, 17.769], [1.422, 9.25, 19.075], [8.429, 2.304, 22.841], [5.617, 5.803, 22.774], [0.369, 2.301, 22.784], [2.858, 4.05, 21.025], [9.477, 9.789, 19.153], [8.425, 4.055, 14.43], [3.049, 1.551, 11.418], [2.692, 0.485, 18.523], [8.854, 5.818, 15.784], [3.796, 1.592, 9.59], [7.198, 4.181, 17.278], [8.157, 7.544, 9.66], [1.856, 8.51, 14.587], [10.474, 4.683, 13.791], [1.946, 1.301, 16.568], [7.879, 7.109, 14.42], [0.288, 5.712, 11.797], [0.514, 0.401, 13.022], [6.63, 5.201, 13.906]]}, "structure_after_r2SCAN": {"cell_angstrom": [10.5, 10.5, 28.0], "elements": "Si Si O O O O O Si O O Si O O O Si O O O Si O O Si Si O O O O Si O O O O Si O Si O Si O Si O O O O O Si O Si Si Si O O Si Si O O O O O O Si O O O O O Si O Si Si O Si O O O O Hf O Hf Hf Hf O O O O O O Hf Hf Hf O O O Hf Hf Hf O O O O O Hf O O O O Hf Hf O O Hf O Hf O O O Hf Hf O O O Hf Hf O O Hf O Hf Hf O Hf O Hf O O O O O O O O O O O O Ca Ca O Ca O Li O O Ca O O Ca Ca Li O", "tags": "000111010100000011001001000110110001111011011111100000000101101100010110222122122112112112122112112122221111222212121212121111222122111111112222111111111111111", "positions_angstrom": [[7.484, 8.54, 6.123], [7.099, 0.85, 6.112], [1.597, 6.34, 5.781], [8.904, 2.006, 15.5], [7.246, 8.68, 11.71], [10.081, 8.258, 10.797], [4.735, 9.194, 8.79], [5.858, 8.189, 12.426], [6.748, 2.186, 5.245], [0.222, 1.588, 11.264], [2.865, 2.581, 6.248], [6.34, 3.605, 7.356], [8.898, 7.745, 6.17], [1.711, 3.65, 5.811], [1.023, 4.974, 6.422], [5.766, 0.5, 7.011], [4.116, 5.744, 14.184], [8.828, 6.654, 12.38], [5.43, 6.338, 5.887], [4.28, 2.982, 5.608], [6.186, 8.395, 14.01], [6.027, 9.98, 8.262], [9.657, 0.68, 7.942], [5.439, 2.48, 10.086], [5.428, 6.012, 7.502], [2.886, 7.628, 7.738], [1.308, 4.886, 8.024], [5.08, 4.066, 10.374], [2.547, 8.714, 10.12], [9.919, 5.189, 6.23], [6.606, 0.253, 9.526], [5.569, 6.654, 12.111], [6.574, 5.019, 8.139], [10.076, 2.051, 8.736], [5.82, 3.424, 5.815], [1.713, 3.024, 9.84], [6.548, 1.375, 10.7], [1.857, 3.526, 12.308], [5.267, 5.369, 13.12], [6.456, 7.503, 5.457], [4.45, 8.923, 11.958], [9.732, 4.014, 10.622], [7.07, 8.876, 7.671], [4.854, 4.269, 11.938], [8.504, 7.718, 11.261], [6.338, 4.865, 9.716], [2.762, 8.534, 11.729], [1.23, 3.452, 13.842], [1.713, 2.305, 11.276], [3.097, 2.569, 7.847], [2.08, 8.963, 5.652], [1.762, 10.338, 6.482], [2.645, 7.499, 6.133], [8.332, 1.097, 7.132], [2.472, 10.2, 7.926], [7.482, 9.965, 5.311], [10.321, 6.966, 8.181], [2.222, 9.794, 12.602], [4.007, 6.961, 5.444], [9.626, 8.171, 9.202], [4.045, 1.822, 14.254], [2.395, 1.121, 5.727], [9.529, 9.741, 8.754], [3.762, 4.504, 9.466], [0.201, 0.15, 6.811], [9.241, 6.435, 7.06], [7.943, 5.784, 7.751], [9.604, 2.484, 10.33], [3.154, 8.936, 8.66], [2.15, 7.214, 12.344], [2.446, 3.878, 8.748], [5.884, 4.93, 5.159], [5.549, 3.624, 20.662], [5.552, 7.125, 20.655], [8.077, 0.131, 20.856], [5.292, 8.908, 15.767], [8.074, 7.129, 20.853], [4.293, 0.125, 22.239], [5.907, 0.087, 18.405], [9.543, 3.627, 22.251], [2.823, 7.122, 20.846], [8.091, 1.913, 10.755], [4.749, 3.818, 16.303], [0.302, 0.138, 20.657], [2.39, 3.855, 14.874], [1.555, 5.408, 19.088], [4.294, 3.623, 22.244], [8.3, 5.661, 17.439], [3.369, 2.337, 16.046], [5.583, 1.877, 22.619], [9.636, 7.116, 17.99], [0.298, 3.625, 20.668], [9.543, 7.128, 22.24], [5.485, 3.71, 18.208], [1.05, 7.073, 18.194], [3.143, 1.871, 22.673], [9.62, 3.763, 17.907], [0.095, 9.625, 14.674], [0.334, 8.88, 22.602], [6.456, -0.124, 16.533], [1.711, 8.876, 21.134], [0.301, 7.124, 20.657], [2.827, 0.128, 20.848], [3.144, 8.873, 22.66], [6.804, 5.465, 18.998], [0.088, 0.763, 15.647], [4.028, 0.462, 12.947], [7.014, 1.817, 18.906], [8.393, 5.383, 22.672], [9.546, 0.129, 22.242], [5.554, 0.135, 20.66], [1.707, 1.875, 21.147], [3.885, 9.654, 14.686], [5.582, 8.876, 22.606], [5.861, 0.84, 12.051], [6.959, 5.377, 21.144], [0.989, 3.566, 18.564], [8.074, 3.628, 20.865], [2.362, 3.794, 17.216], [3.144, 5.378, 22.67], [5.531, 7.127, 18.35], [6.962, 8.88, 21.143], [4.553, 9.126, 18.033], [6.954, 7.127, 16.895], [8.43, 2.246, 17.394], [1.631, 1.852, 19.122], [4.292, 7.122, 22.234], [1.706, 5.372, 21.147], [8.396, 8.878, 22.671], [3.458, 5.427, 16.106], [0.333, 5.38, 22.618], [6.959, 1.879, 21.149], [4.493, 1.706, 17.865], [0.797, 1.883, 14.055], [7.012, 8.965, 19.048], [4.469, 7.215, 16.431], [1.816, 6.747, 16.396], [4.379, 5.448, 18.203], [9.694, 0.64, 17.557], [1.397, 8.856, 18.926], [8.395, 1.878, 22.678], [5.582, 5.376, 22.611], [0.335, 1.875, 22.621], [2.823, 3.624, 20.862], [9.444, 9.445, 18.962], [8.437, 3.778, 14.208], [3.021, 1.367, 11.324], [2.668, 0.089, 18.372], [8.851, 5.445, 15.655], [3.742, 1.525, 9.525], [7.143, 3.794, 17.105], [8.188, 7.496, 9.657], [1.912, 8.268, 14.534], [10.51, 4.465, 13.728], [1.938, 0.92, 16.415], [7.893, 6.892, 14.438], [0.332, 5.591, 11.821], [0.509, 0.139, 12.869], [6.658, 5.021, 13.81]]}, "run_times": ["melt and quench of 2 cells with the learned potential PET-MAD, 64 runs (159 atoms): 1,928 to 5,851 s each on 4 vCPUs (AMD EPYC, Intel Xeon).", "r²SCAN relaxation, 124 runs (159 atoms): 124 to 1,254 s each on 16 vCPUs (AMD EPYC, Intel Xeon).", "HSE06 single point, 4 runs (159 atoms): 362 to 1,818 s each on 16 vCPUs (AMD EPYC, Intel Xeon)."]}